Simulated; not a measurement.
{"formula": "V3Sb(PO4)4", "space_group": "Pm", "property": "magnetic ground state among collinear orders", "method": {"name": "r²SCAN+U (U = 1 eV on V)", "program": "dft", "known_error": "On oxides and halides with a U in our tests, it told rightly whether a magnet has a net moment or is an antiferromagnet in 158 of 184, missed measured ordered moments by 0.3 μB on average, and gave an order to 10 of 11 that really have none. Its competing phases and elements may have used one too. Put on one zero, their energies agreed within 0.13 meV per atom in nine of ten, but about one magnetic run in fifty ended in another state."}, "notes": ["The moments are spins alone, and a site's is that within a sphere whose radius is about 0.4 of its atom's shortest bond.", "A label such as V1 counts that element's sites, in the structure's order.", "The values with spin–orbit coupling rest on a further run, with no atom moved and the spins started along c. All the others leave it out.", "In our tests on oxides, the gap in r²SCAN with a U missed measured ones by 0.5 eV on average, and was about as often too wide as too narrow."], "caution": "Some of these results are doubtful; see the notes after them.", "structure": {"cell": {"a": 4.932, "b": 5.811, "c": 10.442, "beta": 85.66}, "sites": [["V", "1a", 0, 0, 0], ["V", "1a", 0.4346, 0, 0.5299], ["V", "1b", 0.508, 0.5, 0.9619], ["Sb", "1b", 0.9578, 0.5, 0.4566], ["P", "1a", 0.5883, 0, 0.8315], ["P", "1a", 0.8806, 0, 0.3366], ["P", "1b", 0.0489, 0.5, 0.1178], ["P", "1b", 0.4065, 0.5, 0.659], ["O", "1a", 0.1632, 0, 0.3834], ["O", "1a", 0.2815, 0, 0.8608], ["O", "1a", 0.6608, 0, 0.6883], ["O", "1a", 0.8667, 0, 0.1926], ["O", "1b", 0.0998, 0.5, 0.2573], ["O", "1b", 0.3388, 0.5, 0.8015], ["O", "1b", 0.7122, 0.5, 0.6268], ["O", "1b", 0.7494, 0.5, 0.0975], ["O", "2c", 0.2048, 0.2952, 0.0476], ["O", "2c", 0.278, 0.2871, 0.5953], ["O", "2c", 0.7067, 0.2027, 0.4056], ["O", "2c", 0.7266, 0.2032, 0.9033]], "relaxed_in": "r²SCAN+U (U = 1 eV on V)", "starting_structure": "a calculated one from the Materials Project"}, "values": {"magnetic_order": "ferromagnetic", "kind_of_order_is_decided_in_this_method": false, "net_moment_μB_per_formula_unit": 6.0, "magnetisation_T": 0.23, "site_moments_μB": {"V1": 1.55, "V2": 1.54, "V3": 1.52}, "with_spin_orbit": {"sizes_of_spin_moments_μB": {"V": 1.53}, "net_spin_moment_μB_per_formula_unit": 6.0}, "without_it_on_the_same_k_points": {"sizes_of_spin_moments_μB": {"V": 1.54}, "net_spin_moment_μB_per_formula_unit": 6.0}, "list_of_orders": [{"order": "spins opposed in none of the V1–V3 pairs at 3.83 Å, all of the V1–V2 pairs at 5.21 Å and none at 6.00 Å", "energy_meV_per_magnetic_atom": -0.4}, {"order": "spins opposed in none of the V1–V3 pairs at 3.83 Å, all of the V1–V2 pairs at 5.21 Å and all at 6.00 Å", "energy_meV_per_magnetic_atom": -0.1}, {"order": "parallel spins", "energy_meV_per_magnetic_atom": 0}, {"order": "spins opposed in all of the V1–V3 pairs at 3.83 Å, none of the V1–V2 pairs at 5.21 Å and none at 6.00 Å", "energy_meV_per_magnetic_atom": 5.9}]}, "ground_state": {"method": "r²SCAN+U", "program": "dft", "energy_above_hull_meV_per_atom": 86}, "notes_on_the_results": {"notes": ["By their coarse meshes of k-points, the list's energies can be several meV off.", "The magnetic order is undecided, since the lowest states are too close to rank with confidence. One of them has opposed spins and no net moment, and the values are for another.", "No state is clearly lower than this one, of those found from 26 collinear starts. The list's distances and energies, per V, are from rougher runs with fewer k-points, on the structure relaxed from parallel spins. With the full k-points, and relaxed only where that promised a gain, the best other state lies 0.4 meV per V lower. That is so slight that parallel spins are shown by convention. In the rougher runs, an opposed order at +2.6 meV per V has a gap in r²SCAN+U that is 0.19 eV wider than parallel spins'. The list leaves out further states, from +0.3 up.", "The electrons with a U may settle in several states, and this is the lowest that a search found in this cell."]}}